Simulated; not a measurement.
{"formula": "ZnIn2SnO6", "space_group": "R3", "property": "surface energy and band edges", "of": {"face": "(1 0 -1 1)", "terminations": ["Zn, with O at 0.45 Å beneath it as cut", "O, with In at 0.39 Å, O at 0.79 Å and O at 1.22 Å beneath it as cut"]}, "method": {"name": "r²SCAN on a slab", "program": "dft"}, "notes": ["The cut breaks 11.1 In–O (2.12 to 2.24 Å) and 11.1 Zn–O (2.03 to 2.31 Å) bonds per nm², for the two new faces together.", "The slab's two sides differ, so its energy and stress are their means, and any pair of numbers is in the order of the terminations.", "The slab is bare and stoichiometric. A learned potential (PET-OMat) chose its cut.", "The values leave out spin–orbit coupling.", "The remaining notes are on the crystal's structure and ground state.", "The gap of an oxide of Zn, Cd, In or tetravalent Sn in r²SCAN is often half the real one."], "caution": "Some of these results are doubtful; see the notes after them.", "structure": {"cell": {"a": 5.398, "c": 14.326}, "sites": [["Zn", "3a", 0, 0, 0], ["In", "3a", 0, 0, 0.2199], ["In", "3a", 0, 0, 0.7235], ["Sn", "3a", 0, 0, 0.5121], ["O", "9b", 0.012, 0.7118, 0.6112], ["O", "9b", 0.0198, 0.3137, 0.1135]], "relaxed_in": "r²SCAN", "starting_structure": "a calculated one from the Alexandria database", "slab": {"atoms": 50, "thickness_A": 22.2, "surface_cell": {"a": 5.4, "b": 5.7, "gamma": 118.3}}}, "values": {"mean_surface_energy_J_per_m2": null, "ionisation_energy_eV": null, "electron_affinity_eV": null}, "ground_state": {"method": "r²SCAN", "program": "dft", "energy_above_hull_meV_per_atom": 40, "magnetic_order": "none"}, "notes_on_the_results": {"notes": ["As cut, the slab has an electric field inside, from a polar cut or from charge that passes between its sides, and it wasn't relaxed. Another termination of this face needn't have one. Such a field tilts a slab's levels, and makes its energy depend on its thickness. So its figures are unreliable, and none is given as a value."], "on_the_method": {"known_error": "None applies, since it gives no value."}}, "run_times": {"this_property": ["The learned potential PET-OMat, first guess at the structure, which DFT may not use (10 atoms): 8 s on 4 vCPUs (AMD EPYC).", "The learned potential PET-OMat, screening and relaxations of candidate slabs, 6 runs (at most 128 atoms): from 1.8 min (1 face) to 5.2 min (14 faces) on 16 vCPUs, summing to 17 min.", "r²SCAN single point, 15 runs: from 13 s (50 atoms, 16 k-points, cell with vacuum) to 4.8 min (90 atoms, 55 k-points, cell with vacuum) on 16 vCPUs (AMD EPYC), summing to 17 min.", "r²SCAN single point, 5 runs: from 12 s (10 atoms, 96 k-points) to 38 s (40 atoms, 6 k-points, cell with vacuum) on 4 vCPUs (AMD EPYC), summing to 89 s.", "r²SCAN single point, 3 runs (10 atoms): from 9 s (112 k-points) to 78 s (1,694 k-points) on 4 vCPUs (AMD EPYC), summing to 96 s.", "r²SCAN relaxation in a fixed cell, 2 runs (9 k-points, cell with vacuum): 22 s (40 atoms, 5 steps) and 39 s (60 atoms, 6 steps) on 16 vCPUs (AMD EPYC).", "r²SCAN single point with band energies (60 atoms, 12 k-points, bands at 29 k-points, cell with vacuum): 71 s on 16 vCPUs (AMD EPYC).", "r²SCAN single point with band energies, 2 runs (10 atoms, bands at 1 k-point): 6 s (4×4×4 k-mesh) and 7 s (98 k-points) on 4 vCPUs (AMD EPYC).", "HSE06 single point with band energies (10 atoms, 98 k-points, bands at 2 k-points): 14 s on 16 vCPUs (AMD EPYC).", "HSE06 single point (40 atoms, 6 k-points, cell with vacuum): 59 s on 16 vCPUs (AMD EPYC).", "Together these used 10 vCPU-hours.", "These runs were for 6 cuts of its faces together."]}}